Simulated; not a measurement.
{"formula": "Tl3NpCl6", "space_group": "P2_1/c", "property": "magnetic ground state among collinear orders", "method": {"name": "r²SCAN+U (U = 1 eV on Np)", "program": "dft", "known_error": "Our tests don't give its error for the magnetic order of a compound of Np or Pu, and it can choose the wrong order, or give one to a crystal that really has none."}, "notes": ["The moments are spins alone, and a site's is that within a sphere whose radius is about 0.4 of its atom's shortest bond.", "The values with spin–orbit coupling rest on a further run, with no atom moved and the spins started along c. All the others leave it out. A small change in an actinide's spin doesn't show that the coupling matters little.", "The moments on neptunium are the spins alone, without the orbital moment, which opposes the spin and is usually as large or larger. The real moments on neptunium, and their order, may be quite different, or they may vanish.", "This is the lowest state found from six collinear starts.", "With spin–orbit coupling a gap in r²SCAN+U is usually too narrow, so it needn't be nearer the real one than the gap without."], "caution": "Some of these results are doubtful; see the notes after them.", "structure": {"cell": {"a": 7.413, "b": 8.326, "c": 12.537, "beta": 120.66}, "sites": [["Tl", "2a", 0, 0, 0], ["Tl", "4e", 0.1996, 0.0801, 0.7358], ["Np", "2d", 0.5, 0, 0.5], ["Cl", "4e", 0.1435, 0.1629, 0.4536], ["Cl", "4e", 0.2565, 0.7262, 0.4151], ["Cl", "4e", 0.4071, 0.0679, 0.2623]], "relaxed_in": "r²SCAN+U (U = 1 eV on Np)", "starting_structure": "a calculated one from the Alexandria database"}, "values": {"magnetic_order": "ferromagnetic", "kind_of_order_is_decided_in_this_method": false, "net_moment_μB_per_formula_unit": 4.0, "magnetisation_T": 0.14, "site_moments_μB": {"Np": 3.7}, "with_spin_orbit": {"sizes_of_spin_moments_μB": {"Np": 3.57}, "net_spin_moment_μB_per_formula_unit": 3.88}, "without_it_on_the_same_k_points": {"sizes_of_spin_moments_μB": {"Np": 3.7}, "net_spin_moment_μB_per_formula_unit": 4.0}}, "ground_state": {"method": "r²SCAN+U", "program": "dft", "energy_above_hull_meV_per_atom": 33}, "notes_on_the_results": {"notes": ["The magnetic order is undecided, since the lowest states are too close to rank with confidence. One of them has opposed spins and no net moment, and the values are for another. The spins lie 7.4 Å or more apart and hardly couple, so they would be paramagnetic at all but the lowest temperatures.", "The electrons with a U may settle in several states, and this is the lowest that a search found in this cell."]}}